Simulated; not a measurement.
{"formula": "In4Sn3O12", "space_group": "P1", "property": "lattice thermal conductivity", "of": {"temperature_K": 300}, "method": {"name": "the phonons' Boltzmann equation with three-phonon, four-phonon and isotope scattering, and wave-like tunnelling between branches, on forces from r²SCAN", "program": "The DFT code, phono3py 4.13 and FourPhonon 1.3, with our own scripts for the force constants", "known_error": "In our test of r²SCAN near 300 K on 44 crystals that are bonded in three dimensions, it lay typically 13% above single crystals' measured values and 50% above polycrystals', and one in ten was off by a factor of 2."}, "notes": ["The crystal is taken as perfectly ordered, and any mixing of its elements on one kind of site, as in a solid solution, would usually lower the conductivity, and greatly if their masses differ widely.", "The conductivity is a mean over directions, for the perfect lattice as it is at 0 K, whether or not that survives to this temperature.", "The force constants were fitted to the forces in 296 randomly displaced supercells, with Born charges found by perturbation theory with r²SCAN.", "The strongest bonds set the cubic forces' share, which says little of a loosely held atom.", "The carriers' medians are weighted by the heat that each mode carries, and that of the free path needn't be the product of the other two. These medians follow whichever modes still carry the heat, so more scattering can raise them.", "Branches are counted from the lowest at each wavevector.", "The phonons' mesh has 343 wavevectors, and a listed mode's share of the heat is that of all its equivalent wavevectors together. The modes nearest Γ also stand for the longer waves that the mesh misses, so their shares, and those of the lowest frequencies, depend on the mesh. The four-phonon rates are sampled at random, so the lifetime and share of a mode that is scattered mostly that way can be far off.", "Tunnelling between branches is in the conductivity, and is left out of the shares of the heat and of the medians.", "The grains' walls are taken to scatter every phonon. The values by axis within one grain have the bulk crystal's tunnelling.", "An element's sites are numbered in the order in which the structure lists them.", "Wavevectors q are in the reciprocal axes of the conventional cell.", "The values leave out spin–orbit coupling.", "The remaining notes are on the crystal's structure and ground state.", "The gap of an oxide of Zn, Cd, In or tetravalent Sn in r²SCAN is often half the real one."], "values": {"conductivity_W_per_m_K": 3.4, "conductivity_by_axis_W_per_m_K": {"a": 3.3, "b": 3.2, "c": 3.3}, "principal_conductivities_W_per_m_K": [3.1, 3.1, 4.0], "isotopically_pure_conductivity_W_per_m_K": 3.4, "conductivity_in_100_nm_grains_W_per_m_K": 2.4, "conductivity_by_axis_within_one_100_nm_grain_W_per_m_K": {"a": 2.4, "b": 2.3, "c": 2.3}, "frequency_below_which_heat_is_carried_in_100_nm_grains_cm-1": {"50%": 59, "90%": 207}, "percent_of_heat_by_the_lowest_three_branches_in_100_nm_grains": 70, "lattice_thermal_diffusivity_mm2_per_s": 1.3, "isochoric_heat_capacity_MJ_per_m3_K": 2.64, "heat_carriers": {"median_free_path_nm": 34, "median_speed_km_per_s": 3.2, "median_lifetime_ps": 11, "percent_of_heat_capacity_that_carries_half_the_heat": 0.32}, "frequency_below_which_heat_is_carried_cm-1": {"50%": 49, "90%": 155}, "percent_of_heat_by_frequency_cm-1": {"0 to 50": 54, "50 to 100": 28, "100 to 150": 7, "150 to 200": 4, "200 to 250": 2, "250 to 300": 1, "over 300": 4}, "percent_of_heat_by_branch": {"1": 19, "2": 44, "3": 18, "4": 1, "5": 1, "6": 1, "7 to 57": 17}, "modes_that_carry_the_most_heat": [{"branch": 2, "at": "q = (0, 0, 1/7)", "equivalent_wavevectors": 2, "frequency_cm-1": 28, "speed_km_per_s": 3.7, "lifetime_ps": 74, "percent_of_heat": 6.7}, {"branch": 2, "at": "q = (0, 1/7, 0)", "equivalent_wavevectors": 2, "frequency_cm-1": 28, "speed_km_per_s": 3.7, "lifetime_ps": 67, "percent_of_heat": 6.1}, {"branch": 2, "at": "q = (1/7, 0, 0)", "equivalent_wavevectors": 2, "frequency_cm-1": 29, "speed_km_per_s": 3.7, "lifetime_ps": 48, "percent_of_heat": 4.4}, {"branch": 2, "at": "q = (0, 1/7, −1/7)", "equivalent_wavevectors": 2, "frequency_cm-1": 36, "speed_km_per_s": 3.5, "lifetime_ps": 42, "percent_of_heat": 3.5}, {"branch": 2, "at": "q = (1/7, 0, −1/7)", "equivalent_wavevectors": 2, "frequency_cm-1": 36, "speed_km_per_s": 3.5, "lifetime_ps": 41, "percent_of_heat": 3.3}, {"branch": 3, "at": "q = (1/7, 0, 0)", "equivalent_wavevectors": 2, "frequency_cm-1": 49, "speed_km_per_s": 5.9, "lifetime_ps": 14, "percent_of_heat": 3.3}, {"branch": 3, "at": "q = (0, 0, 1/7)", "equivalent_wavevectors": 2, "frequency_cm-1": 45, "speed_km_per_s": 5.6, "lifetime_ps": 15, "percent_of_heat": 3.1}, {"branch": 2, "at": "q = (1/7, −1/7, 0)", "equivalent_wavevectors": 2, "frequency_cm-1": 36, "speed_km_per_s": 3.5, "lifetime_ps": 36, "percent_of_heat": 3.1}], "heat_capacity_weighted_anharmonic_linewidth_percent_of_frequency": 3.3, "cubic_forces_at_classical_thermal_displacements_percent_of_harmonic": 14, "four_phonon_percent_of_heat_carrying_phonons_scattering": 20, "tunnelling_percent_of_conductivity": 19}, "structure": {"cell": {"a": 6.184, "b": 6.242, "c": 6.273, "alpha": 99.47, "beta": 99.46, "gamma": 99.46}, "sites": [["In", "1a", 0, 0, 0], ["In", "1a", 0.0924, 0.5525, 0.2547], ["In", "1a", 0.5343, 0.2897, 0.18], ["In", "1a", 0.7058, 0.8153, 0.4666], ["Sn", "1a", 0.2558, 0.0831, 0.5444], ["Sn", "1a", 0.3968, 0.6902, 0.8627], ["Sn", "1a", 0.7922, 0.3746, 0.7243], ["O", "1a", 0.0781, 0.5859, 0.9063], ["O", "1a", 0.2159, 0.2647, 0.294], ["O", "1a", 0.3022, 0.7595, 0.5544], ["O", "1a", 0.3403, 0.0032, 0.9568], ["O", "1a", 0.4521, 0.373, 0.7511], ["O", "1a", 0.478, 0.6252, 0.1739], ["O", "1a", 0.574, 0.105, 0.4609], ["O", "1a", 0.7147, 0.7684, 0.8058], ["O", "1a", 0.8106, 0.2736, 0.0248], ["O", "1a", 0.8144, 0.4975, 0.4479], ["O", "1a", 0.9856, 0.1179, 0.6822], ["O", "1a", 0.9841, 0.8667, 0.2874]], "relaxed_in": "r²SCAN", "starting_structure": "a calculated one from the Materials Project"}, "ground_state": {"method": "r²SCAN", "program": "dft", "energy_above_hull_meV_per_atom": 40, "magnetic_order": "none"}, "notes_on_the_results": {"notes": ["The direction of the lowest principal value lies 32° from a.", "The conductivity would be 25% higher without four-phonon scattering, and unchanged in the relaxation-time approximation.", "Our own correction for the longest sound waves, which phono3py's mesh samples poorly, gives 18% of the conductivity.", "Tunnelling isn't calculated again for the mean values without four-phonon scattering, with one isotope of each element and in grains, but is held at 0.63 W/(m K).", "By the fitted force constants, the lowest optical mode at Γ is 96 cm⁻¹, with 48% of its kinetic energy on Sn (29% on Sn3 and 17% on Sn1), 35% on In (14% on In1 and 14% on In3) and 17% on O; and the lowest mode of the waves that double the cell, at q = (1/2, 1/2, 1/2), is 48 cm⁻¹, with 45% of its kinetic energy on Sn (24% on Sn3 and 15% on Sn1), 33% on In (19% on In1) and 21% on O.", "A separate calculation of its harmonic spectrum, by frozen waves, found no imaginary mode at its own wavevectors."]}, "run_times": {"this_property": ["Drawing of randomly displaced supercells: 9 s on 4 vCPUs (AMD EPYC).", "r²SCAN single point, 300 runs: from 9 s (57 atoms, 2×2×2 k-mesh) to 46 s (95 atoms, 16 k-points) on 16 vCPUs (AMD EPYC), summing to 96 min.", "r²SCAN DFPT permittivity and Born charges with their ground state (19 atoms, 75 k-points, further k-points of its own for the field's response): 3.7 min on 16 vCPUs (AMD EPYC).", "phono3py and FourPhonon, phonon Boltzmann transport with three-phonon scattering and randomly sampled four-phonon processes, after a fit of force constants to given forces (19 atoms, 343 three-phonon q-points): 34 min on 32 vCPUs (AMD EPYC).", "Together these used 45 vCPU-hours."]}}